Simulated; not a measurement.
{"formula": "Sr2HfO4", "space_group": "I4_1/acd", "property": "lattice thermal conductivity", "of": {"temperature_K": 300}, "method": {"name": "harmonic phonons by finite displacements in r²SCAN", "program": "Our DFT code for the forces and phonopy 4.13 for the interpolation, with our own scripts for the force constants and sums", "known_error": "In our tests of r²SCAN, 11 of 136 crystals with a measured structure had an imaginary mode, and in 7 crystals whose lowest mode was at 20i to 73i cm⁻¹, VASP's lay within 9 cm⁻¹ of it."}, "notes": ["Wavevectors q are in the reciprocal axes of the conventional cell.", "The values leave out spin–orbit coupling.", "The remaining notes are on the crystal's structure and ground state.", "The gap in r²SCAN is typically 20 to 30% too narrow, by our tests."], "caution": "Some of these results are doubtful; see the notes after them.", "values": {"conductivity_W_per_m_K": null}, "structure": {"origin_choice": 2, "cell": {"a": 5.707, "c": 26.05}, "sites": [["Sr", "16d", 0, 0.25, 0.0498], ["Hf", "8a", 0, 0.25, 0.375], ["O", "16d", 0, 0.25, 0.2941], ["O", "16f", 0.2019, 0.4519, 0.125]], "relaxed_in": "r²SCAN", "starting_structure": "a calculated one from the Alexandria database"}, "ground_state": {"method": "r²SCAN", "program": "our DFT code", "energy_above_hull_meV_per_atom": 18, "magnetic_order": "none"}, "notes_on_the_results": {"notes": ["No conductivity was calculated, since the Boltzmann equation needs every phonon to be real.", "There are imaginary modes at 2 of the 4 wavevectors that were calculated. The lowest calculated mode is 74i cm⁻¹ at the zone-boundary point q = (0, 0, 1). It has 67% of its kinetic energy on O and 33% on Sr, and moves the atoms mostly perpendicular to c. O moves furthest. So the crystal would distort at 0 K, unless zero-point motion prevents it. Heat can make such a structure stable, which harmonic phonons can't show.", "The remaining notes are on the crystal's structure and ground state.", "Another structure of this formula, one from the Materials Project in space group P4_2/ncm, lies 6 meV per atom below the crystal."]}, "run_times": {"this_property": ["Our DFT code, r²SCAN single point (28 atoms, 4×4×4 k-mesh): 24 s on 4 vCPUs (AMD EPYC).", "Our DFT code, r²SCAN single point, 53 runs: from 26 s (28 atoms, 4×4×4 k-mesh) to 2.9 min (56 atoms, 32 k-points) on 16 vCPUs, summing to 51 min.", "Our DFT code, r²SCAN DFPT permittivity and Born charges with their ground state (28 atoms, 25 k-points, further k-points of its own for the field's response): 38 s on 16 vCPUs (AMD EPYC).", "phonopy, phonon spectrum and thermal properties from given force constants (28 atoms): 8 s on 4 vCPUs (AMD EPYC).", "phonopy, phonon density of states from given force constants (28 atoms): 4 s on 4 vCPUs (AMD EPYC).", "Together these used 14 vCPU-hours."]}}